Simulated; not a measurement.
{"material": "amorphous SiO₂/largely crystalline HfO₂ with an oxide layer of 75% Ti and 25% Dy", "family": "dipole layers between amorphous silica and largely crystalline hafnia", "design": {"dopant": "Dy", "codopant": "Ti", "share": 75}, "added_cations_1e14_per_cm2": {"Dy": 1.81, "Ti": 5.44}, "method": "Learned potentials made this structure. NEP89 quenched the two films, and PET-MAD relaxed them, and then, with every mass set to 25 u, melted the middle of the stack at 5000 K, held it at 3200 K for 4.5 ps, cooled it to 1400 K in 9 ps and then to 100 K, and relaxed it. r²SCAN in our DFT code at 500 eV (PAW, Γ point, dipole correction) then relaxed it for up to 12 steps, towards 0.12 eV/Å. Atoms tagged 0 stayed where the potentials put them, and those tagged 2 moved as one body. The undoped stacks' and crystalline oxides' values were calculated beforehand in our DFT code, with the same PAW files. A threshold shift is the vacuum step of a blank, which is the same stack with a layer of HfO₂, less this stack's. The learned potential is poor for open 4f shells, so it melted Y in place of Dy, and only the DFT relaxation tells the two apart. There Dy is trivalent, with its 4f electrons held in the core, so their levels are left out of the gap.", "check_against_measurements": "This method missed its check: for six elements, differences between mean shifts were 0.32 V off, where 0.25 was allowed and predicting no change gives 0.44. That supports a large change's direction, and not its size. The other quantities are unchecked. Measured with Dy alone, in other stacks: about −0.25 V from a 1 nm cap, of which an unknown share reached the interface (Van Elshocht et al., Journal of Vacuum Science and Technology B 27, 209, 2009). Measured with Ti alone, in other stacks: about +0.25 V for 1 nm of its oxide (Maeng et al., Applied Physics Letters 96, 082905, 2010).", "limits": "There is no silicon channel, gate metal or fixed charge, and the layer was put at the interface by hand. The potentials have no explicit long-range electrostatics. PET-MAD's energies favour large dipoles more than r²SCAN's do, so it probably exaggerates differences between layers. The slab's free faces can set its gap. The melt's height is fixed by an assumed volume for each oxide, which the added thickness mostly repeats.", "note": "This is one small glass. Its step scatters from glass to glass by 0.6 to 1.2 V, depending on the layer, so only the mean of many is a prediction. A state's shares are as our DFT code divides it among the atoms, and another division would give other shares.", "caution": "Some of these results are doubtful; see the notes after them.", "zero_of_the_shifts": "The blank only adds HfO₂ to HfO₂, which should shift nothing, yet its vacuum step lies 0.26 ± 0.05 V from that of the stack with no layer, for an unknown cause. So the zero of these shifts is unsure by about that much, and those from the blank were mostly more negative than the measured ones. This layer's mean shift is negative from the blank and positive from the stack with no layer, so the calculation doesn't show which way it moves a threshold.", "threshold_shift_of_all_cells_V": {"mean": -0.011, "standard_error": 0.064, "cells": 127, "mean_from_the_stack_with_no_layer": 0.257}, "r2SCAN": {"vacuum_step_hafnia_less_silica_eV": 0.206, "slab_gap_eV": 2.782, "highest_filled_state_shares": {"O": 0.95, "Si": 0.0, "Hf": 0.05, "Ti": 0.0, "Dy": 0.0}, "lowest_empty_state_shares": {"O": 0.19, "Si": 0.02, "Hf": 0.0, "Ti": 0.79, "Dy": 0.01}, "threshold_shift_V": -1.799, "largest_force_left_eV_per_angstrom": 0.069, "dopants": {"Dy": {"effective_coordination_number": 4.8, "oxygen_bond_angstrom": 2.272, "share_of_its_oxygens_on_Si": 0.5, "share_of_its_oxygens_on_Hf": 0.4}, "Ti": {"effective_coordination_number": 3.91, "oxygen_bond_angstrom": 1.833, "share_of_its_oxygens_on_Si": 0.3, "share_of_its_oxygens_on_Hf": 0.61}}, "Si_O_Si_bridges": 41, "oxygens_on_one_Si": 13, "O_O_bonds": 0}, "structure_from_the_learned_potentials": {"cell_angstrom": [10.5, 10.5, 29.0], "elements": "O O O Si O O Si O O Si Si Si O O Si Si O Si O Si O Si Si Si O O Si O Si O O O Si Si O O Si O O Si O O Si O O O O O O O O O O Si O Si Si O O Si O O O O O O O O Si O O O O O O O Hf Hf Hf Hf Hf Hf O Hf O Hf O O O O Hf O Hf O O O Hf O O Hf O O O O O O Hf Hf O O O O Hf Hf O O O O O O O O O O Hf O O O O O Hf Hf Hf Hf O Hf O Hf O O O O O Hf O Ti O Ti Ti O O O O O Dy O Ti Ti Ti Dy O O O O O O O", "tags": "10010000100000111011110111110010001010000100001011110011000110000111010121122221211111121222112222112211111121212121211121222121221122221212122111111111111111111111111", "positions_angstrom": [[4.704, 9.567, 12.542], [1.394, 6.51, 7.43], [8.62, 4.161, 5.173], [1.009, 6.311, 10.744], [8.257, 10.079, 8.712], [5.277, 7.773, 5.645], [3.845, 8.242, 6.212], [9.301, 0.424, 6.611], [4.435, 8.372, 10.06], [4.896, 7.31, 8.923], [1.675, 0.043, 8.798], [8.517, 4.153, 8.301], [9.757, 8.275, 7.344], [2.667, 0.768, 7.761], [8.535, 7.795, 12.412], [7.997, 10.028, 10.336], [1.023, 5.382, 15.149], [6.628, 7.547, 6.498], [4.726, 5.771, 9.432], [1.644, 0.581, 11.859], [3.514, 3.505, 10.754], [7.1, 8.728, 15.02], [4.367, 3.67, 6.216], [5.369, 8.779, 11.309], [7.028, 7.439, 16.01], [0.016, 5.134, 11.252], [8.915, 4.981, 11.165], [1.499, 7.269, 11.926], [2.022, 5.938, 6.048], [6.277, 7.185, 8.065], [9.934, 6.962, 16.704], [3.202, 4.806, 6.081], [3.911, 0.792, 6.751], [8.727, 9.536, 7.262], [5.815, 2.255, 10.104], [3.847, 7.892, 7.816], [0.998, 8.238, 13.11], [3.892, 2.138, 5.793], [4.679, 3.568, 7.805], [0.535, 7.675, 8.151], [0.061, 2.708, 6.342], [8.463, 3.567, 11.74], [7.195, 4.681, 5.843], [7.486, 8.92, 6.431], [1.434, 8.998, 8.394], [0.747, 5.16, 5.331], [1.776, 7.935, 14.48], [3.81, 9.864, 5.97], [0.15, 7.09, 9.607], [6.376, 9.917, 10.635], [2.979, 1.384, 12.267], [0.332, 1.485, 12.094], [7.202, 4.192, 7.381], [10.064, 4.243, 5.992], [8.286, 6.183, 12.084], [3.793, 5.112, 10.592], [5.148, 2.332, 8.733], [7.341, 6.294, 5.782], [0.371, 0.977, 8.597], [3.43, 2.958, 12.36], [8.636, 8.71, 11.067], [2.702, 7.331, 5.458], [9.688, 4.899, 7.444], [8.979, 2.593, 8.417], [5.714, 4.137, 5.365], [2.355, 5.703, 10.166], [4.901, 2.818, 12.974], [8.322, 4.981, 9.657], [9.943, 1.676, 7.466], [4.539, 5.415, 11.993], [5.21, 1.019, 7.747], [2.031, 0.135, 10.341], [10.097, 0.938, 23.827], [9.908, 8.018, 13.219], [5.696, 9.505, 15.094], [1.347, 3.331, 21.811], [3.1, 4.748, 22.292], [1.347, 2.086, 23.399], [8.353, 7.33, 23.402], [8.307, 3.533, 19.493], [6.599, 4.75, 22.292], [1.382, 7.055, 16.404], [5.14, 10.323, 18.164], [8.366, 8.881, 19.7], [1.584, 2.696, 15.837], [8.179, 6.294, 17.326], [6.651, 9.672, 20.25], [8.359, 8.58, 21.82], [2.035, 5.562, 17.661], [1.349, 5.859, 22.012], [10.1, 9.995, 22.305], [1.351, 8.58, 21.819], [1.753, 0.628, 16.742], [3.968, 4.578, 15.792], [10.103, 8.627, 23.782], [3.099, 8.629, 23.775], [8.348, 2.084, 23.397], [3.097, 3.381, 23.767], [4.675, 7.218, 19.089], [5.522, 1.698, 17.852], [10.098, 3.38, 23.772], [4.848, 0.61, 22.008], [1.504, 9.05, 17.379], [1.451, 9.733, 12.716], [8.312, 9.86, 17.993], [6.75, 4.774, 20.178], [5.032, 5.277, 19.341], [4.862, 9.037, 19.61], [4.85, 5.863, 22.004], [8.448, 4.289, 17.504], [6.596, 3.38, 23.763], [9.728, 3.208, 14.093], [3.097, 9.997, 22.301], [5.106, 6.134, 15.853], [3.104, 6.186, 23.82], [9.728, 2.089, 19.716], [8.351, 0.607, 22.013], [1.557, 3.398, 18.817], [6.064, 5.622, 17.532], [3.472, 1.689, 17.203], [3.098, 0.94, 23.823], [10.169, 4.757, 20.132], [1.346, 0.608, 22.014], [4.846, 3.337, 21.809], [6.598, 9.998, 22.301], [3.672, 7.553, 16.151], [6.6, 6.187, 23.82], [4.571, 3.565, 18.369], [8.354, 3.331, 21.811], [8.351, 5.86, 22.008], [3.839, 8.924, 14.615], [2.884, 3.655, 17.159], [4.847, 2.086, 23.393], [4.852, 7.333, 23.399], [10.099, 6.185, 23.825], [10.1, 4.746, 22.297], [10.112, 9.718, 20.197], [1.35, 7.332, 23.403], [3.07, 5.108, 20.186], [6.601, 8.629, 23.772], [3.089, 9.69, 20.2], [4.85, 8.585, 21.816], [6.596, 0.94, 23.821], [1.343, 9.118, 19.42], [8.126, 7.075, 19.077], [1.009, 3.787, 14.476], [4.861, 7.106, 13.951], [9.122, 2.084, 12.538], [0.947, 2.145, 19.932], [1.454, 0.726, 18.875], [8.315, 0.855, 11.193], [6.193, 7.419, 11.508], [7.388, 8.086, 13.522], [8.329, 9.736, 15.236], [7.735, 3.378, 15.139], [0.977, 7.169, 19.35], [1.346, 5.406, 19.49], [8.538, 0.405, 16.602], [5.918, 6.171, 12.908], [5.99, 1.212, 12.185], [2.256, 3.76, 13.118], [6.549, 5.135, 14.419], [7.627, 1.763, 13.578], [10.22, 0.91, 16.458], [6.921, 2.195, 19.153], [2.78, 10.404, 15.232], [7.06, 1.716, 16.443]]}, "structure_after_r2SCAN": {"cell_angstrom": [10.5, 10.5, 29.0], "elements": "O O O Si O O Si O O Si Si Si O O Si Si O Si O Si O Si Si Si O O Si O Si O O O Si Si O O Si O O Si O O Si O O O O O O O O O O Si O Si Si O O Si O O O O O O O O Si O O O O O O O Hf Hf Hf Hf Hf Hf O Hf O Hf O O O O Hf O Hf O O O Hf O O Hf O O O O O O Hf Hf O O O O Hf Hf O O O O O O O O O O Hf O O O O O Hf Hf Hf Hf O Hf O Hf O O O O O Hf O Ti O Ti Ti O O O O O Dy O Ti Ti Ti Dy O O O O O O O", "tags": "10010000100000111011110111110010001010000100001011110011000110000111010121122221211111121222112222112211111121212121211121222121221122221212122111111111111111111111111", "positions_angstrom": [[4.789, 9.578, 12.506], [1.394, 6.51, 7.43], [8.62, 4.161, 5.173], [1.081, 6.308, 10.733], [8.257, 10.079, 8.712], [5.277, 7.773, 5.645], [3.845, 8.242, 6.212], [9.301, 0.424, 6.611], [4.504, 8.407, 10.046], [4.896, 7.31, 8.923], [1.675, 0.043, 8.798], [8.517, 4.153, 8.301], [9.757, 8.275, 7.344], [2.667, 0.768, 7.761], [8.744, 7.908, 12.364], [8.103, 10.094, 10.343], [1.331, 5.547, 15.084], [6.628, 7.547, 6.498], [4.743, 5.77, 9.394], [1.731, 0.617, 11.83], [3.609, 3.468, 10.648], [7.397, 8.939, 14.891], [4.367, 3.67, 6.216], [5.467, 8.784, 11.287], [7.4, 7.609, 15.837], [0.086, 5.134, 11.243], [8.978, 5.05, 11.157], [1.645, 7.261, 11.893], [2.022, 5.938, 6.048], [6.277, 7.185, 8.065], [10.31, 7.212, 16.623], [3.202, 4.806, 6.081], [3.911, 0.792, 6.751], [8.727, 9.536, 7.262], [5.906, 2.21, 10.062], [3.847, 7.892, 7.816], [1.186, 8.252, 13.092], [3.892, 2.138, 5.793], [4.679, 3.568, 7.805], [0.535, 7.675, 8.151], [0.061, 2.708, 6.342], [8.477, 3.69, 11.816], [7.195, 4.681, 5.843], [7.486, 8.92, 6.431], [1.434, 8.998, 8.394], [0.747, 5.16, 5.331], [2.052, 8.049, 14.43], [3.81, 9.864, 5.97], [0.191, 7.089, 9.616], [6.498, 9.916, 10.673], [3.074, 1.401, 12.237], [0.436, 1.553, 12.021], [7.202, 4.192, 7.381], [10.064, 4.243, 5.992], [8.42, 6.321, 12.011], [3.816, 5.089, 10.537], [5.148, 2.332, 8.733], [7.341, 6.294, 5.782], [0.371, 0.977, 8.597], [3.57, 2.953, 12.276], [8.864, 8.815, 11.016], [2.702, 7.331, 5.458], [9.688, 4.899, 7.444], [8.979, 2.593, 8.417], [5.714, 4.137, 5.365], [2.373, 5.646, 10.092], [5.057, 2.844, 12.847], [8.357, 4.989, 9.657], [9.943, 1.676, 7.466], [4.51, 5.43, 11.949], [5.21, 1.019, 7.747], [2.091, 0.154, 10.314], [10.642, 1.207, 23.705], [10.1, 7.974, 13.227], [5.974, 9.683, 14.981], [1.893, 3.601, 21.689], [3.645, 5.018, 22.17], [1.893, 2.355, 23.277], [8.899, 7.6, 23.28], [8.803, 3.737, 19.392], [7.145, 5.019, 22.17], [1.761, 7.259, 16.426], [5.64, 10.514, 18.068], [8.89, 9.118, 19.586], [1.935, 2.908, 15.823], [8.57, 6.528, 17.229], [7.189, 9.918, 20.129], [8.904, 8.849, 21.698], [2.44, 5.677, 17.523], [1.894, 6.128, 21.89], [10.646, 10.264, 22.183], [1.896, 8.85, 21.697], [2.163, 0.831, 16.592], [4.38, 4.747, 15.702], [10.649, 8.896, 23.659], [3.644, 8.898, 23.653], [8.894, 2.353, 23.275], [3.642, 3.65, 23.645], [5.23, 7.41, 18.985], [5.982, 1.889, 17.778], [10.643, 3.649, 23.65], [5.394, 0.88, 21.886], [1.945, 9.298, 17.242], [1.498, 9.764, 12.652], [8.786, 10.068, 17.866], [7.279, 5.003, 20.052], [5.538, 5.457, 19.24], [5.404, 9.227, 19.521], [5.396, 6.132, 21.882], [8.892, 4.522, 17.39], [7.142, 3.649, 23.641], [9.982, 3.347, 14.045], [3.642, 10.266, 22.179], [5.472, 6.322, 15.77], [3.649, 6.455, 23.698], [10.283, 2.347, 19.664], [8.896, 0.876, 21.891], [2.118, 3.603, 18.798], [6.499, 5.773, 17.396], [3.954, 1.844, 17.012], [3.644, 1.21, 23.701], [10.693, 5.051, 19.996], [1.892, 0.878, 21.892], [5.392, 3.606, 21.686], [7.144, 10.267, 22.178], [4.018, 7.714, 16.095], [7.146, 6.456, 23.697], [5.032, 3.734, 18.288], [8.9, 3.6, 21.689], [8.897, 6.129, 21.886], [4.108, 9.061, 14.535], [3.346, 3.796, 17.07], [5.393, 2.356, 23.271], [5.397, 7.602, 23.276], [10.645, 6.454, 23.702], [10.646, 5.016, 22.174], [10.649, 9.945, 20.067], [1.896, 7.601, 23.281], [3.597, 5.372, 20.067], [7.147, 8.898, 23.65], [3.633, 9.925, 20.074], [5.395, 8.854, 21.694], [7.142, 1.209, 23.699], [1.881, 9.362, 19.3], [8.563, 7.322, 18.967], [1.279, 3.95, 14.459], [5.081, 7.192, 13.85], [9.283, 2.224, 12.559], [1.498, 2.33, 19.869], [1.958, 0.944, 18.741], [8.379, 0.942, 11.184], [6.266, 7.4, 11.452], [7.576, 8.428, 13.336], [8.644, 9.919, 15.118], [8.062, 3.623, 15.132], [1.543, 7.413, 19.06], [1.861, 5.625, 19.372], [8.945, 0.594, 16.461], [5.974, 6.13, 12.789], [6.216, 1.226, 12.21], [2.447, 3.823, 13.032], [6.799, 5.263, 14.289], [7.854, 1.872, 13.608], [10.629, 1.074, 16.286], [7.439, 2.405, 19.044], [3.081, 10.606, 15.024], [7.474, 1.923, 16.365]]}, "notes_on_the_results": {"known_limit": "Where our DFT code holds a lanthanide's 4f shell in the core, it uses pslibrary's PAW files with an added f projector. That projector was set by agreement with VASP, so a repeat in VASP isn't wholly independent. "}, "run_times": ["melt and quench of 2 cells with the learned potential PET-MAD, 64 runs (167 atoms): 2,048 to 5,146 s each on 4 vCPUs (AMD EPYC, Intel Xeon).", "r²SCAN relaxation in our DFT code, 127 runs (167 atoms): 100 to 1,174 s each on 16 vCPUs (AMD EPYC, Intel Xeon).", "HSE06 single point in our DFT code, 4 runs (167 atoms): 507 to 1,115 s each on 16 vCPUs (AMD EPYC, Intel Xeon)."]}